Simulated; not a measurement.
{"formula": "LaCrO3", "space_group": "R-3c", "property": "surface energy and band edges", "of": {"face": "(1 0 -1 1)", "termination": "half a plane of LaO, with O at 0.28 Å beneath it as cut"}, "method": {"name": "r²SCAN+U (U = 1 eV on Cr) on a slab, with HSE06 for the band edges that are marked so", "program": "dft", "known_error": "Magnets with a gap are untested, and on ten faces of other crystals ionisation energies were on average 0.8 eV too low in r²SCAN and 0.4 eV off in HSE06, and up to 1.7 and 1.1 too low. No slab in those tests had a U."}, "notes": ["The slab was started in the crystal's magnetic order, and no other was tried at the face.", "The band edges are the crystal's own, and leave out the face's states in the gap.", "The moments are sizes, for each element's outermost atoms, however deep those lie. Each is within a sphere whose radius is about 0.4 of its atom's shortest bond, so a change in that bond at the face changes the value by that alone.", "The cut leaves half of one plane on each side, and a face that ends in a whole plane can have very different values.", "The cut breaks 19.2 La–O (2.42 to 2.75 Å) and 11.5 Cr–O (1.97 Å) bonds per nm², for the two new faces together.", "With a U, the d or f electrons at a face may have several states, and no other was sought.", "The slab is bare and stoichiometric. A learned potential (PET-OMat) chose its cut and starting positions, from which r²SCAN+U relaxed it, with its middle held. A reconstruction may have been missed.", "The remaining notes are on the crystal's structure and ground state.", "In our tests on oxides, the gap in r²SCAN with a U missed measured ones by 0.5 eV on average, and was about as often too wide as too narrow.", "r²SCAN+U can choose the wrong magnetic order, or give one to a crystal that really has none."], "caution": "Some of these results are doubtful; see the notes after them.", "structure": {"cell": {"a": 5.534, "c": 13.298}, "sites": [["La", "6a", 0, 0, 0.25], ["Cr", "6b", 0, 0, 0], ["O", "18e", 0.438, 0, 0.25]], "relaxed_in": "r²SCAN+U (U = 1 eV on Cr)", "starting_structure": "a calculated one from the Materials Project", "slab": {"atoms": 100, "thickness_A": 22.5, "surface_cell": {"a": 5.53, "b": 9.42, "gamma": 90.0}}}, "values": {"surface_energy_J_per_m2": 1.95, "ionisation_energy_eV": 4.2, "electron_affinity_eV": 1.23, "ionisation_energy_hse06_eV": 5.0, "electron_affinity_hse06_eV": 0.53, "gap_at_face_eV": 1.67, "filled_surface_states_above_valence_top_eV": 0.46, "empty_surface_states_below_conduction_bottom_eV": 0.84, "tensile_surface_stress_averaged_over_directions_N_per_m": 0.1, "outer_atoms_move_out_from_slab_middle_A": {"O": -0.23, "La": -0.02}, "moment_within_spheres_of_topmost_atoms_μB": {"Cr": 2.21}, "their_moment_within_spheres_in_the_crystal_μB": {"Cr": 2.37}}, "ground_state": {"method": "r²SCAN+U", "program": "dft", "energy_above_hull_meV_per_atom": 0, "magnetic_order": "antiferromagnetic"}, "notes_on_the_results": {"notes": ["The surface stress isn't converged with thickness: a thinner slab gives 0.3 N/m."]}, "run_times": {"this_property": ["The learned potential PET-OMat, first guess at the structure, which DFT may not use (10 atoms): 11 s on 4 vCPUs (AMD EPYC).", "The learned potential PET-OMat, screening and relaxations of candidate slabs, 3 runs (at most 96 atoms): from 1.7 min (1 face) to 3.0 min (13 faces) on 16 vCPUs (AMD EPYC), summing to 6.9 min.", "r²SCAN+U relaxation in a fixed cell, 2 runs (40 atoms, 9 k-points, spin-polarised, cell with vacuum): 27 s (5 steps) and 29 s (6 steps) on 16 vCPUs (AMD EPYC).", "r²SCAN+U single point, 2 runs (40 atoms, 12 k-points, spin-polarised, cell with vacuum): 26 to 56 s each on 16 vCPUs (AMD EPYC).", "r²SCAN+U single point, 2 runs (10 atoms, 108 k-points, spin-polarised): 18 to 19 s each on 4 vCPUs.", "r²SCAN+U relaxation in a fixed cell, 4 runs (spin-polarised, cell with vacuum): from 51 s (60 atoms, 9 k-points, 5 steps) to 2.8 min (100 atoms, 6 k-points, 6 steps) on 16 vCPUs, summing to 7.3 min.", "r²SCAN+U single point, 8 runs (spin-polarised): from 14 s (40 atoms, 6 k-points, cell with vacuum) to 3.3 min (100 atoms, 12 k-points, cell with vacuum) on 16 vCPUs (AMD EPYC), summing to 7.8 min.", "r²SCAN+U single point with band energies, 3 runs (12 k-points, spin-polarised, cell with vacuum): from 1.7 min (60 atoms, bands at 29 k-points) to 6.7 min (100 atoms, bands at 22 k-points) on 16 vCPUs (AMD EPYC), summing to 11 min.", "r²SCAN+U single point with band energies (10 atoms, 4×4×4 k-mesh, bands at 1 k-point, spin-polarised): 9 s on 4 vCPUs (AMD EPYC).", "HSE06 single point with band energies (10 atoms, 4×4×4 k-mesh, bands at 1 k-point, spin-polarised): 16 s on 16 vCPUs (AMD EPYC).", "HSE06 single point, 3 runs (6 k-points, spin-polarised, cell with vacuum): from 3.0 min (40 atoms) to 4.6 min (60 atoms) on 16 vCPUs (AMD EPYC), summing to 11 min.", "Together these used 12 vCPU-hours.", "These runs were for 3 cuts of its faces together."]}}